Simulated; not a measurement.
{"series": "Ions by the loss of Cl from ZrCl2Brₙ, in the gas", "what_changes": "the number of Br ligands, n", "about": "These values are gathered from the members' own records, and the series may have further members that aren't given here. A pair of members is compared in the methods that have both. The methods disagree on it if two put it in opposite orders, each by more than any stated margin, and it's otherwise too close to tell if one is within that margin. Signs are counted likewise. A percentage is null where the mean size is within the margin. Agreement between methods doesn't show that they're right.", "quantities": [{"quantity": "the threshold at 0 K of dissociative attachment, with the electron on what is lost, in eV", "methods_and_checks": ["A threshold is the least energy that an electron has to bring for the parts at rest, with no barrier or resonance calculated, and a negative one means that the step gives out energy. Single points in PySCF, in a triple-zeta basis with diffuse functions (quadruple zeta for CCSD(T)), on ωB97X-D3(BJ) structures, with a shared spin–orbit shift and, unless the value is vertical, zero-point energy. A member may never have been made. Each ion has the lowest form that any start reached. Other isomers weren't searched for, and may lie lower. Thresholds of attachment aren't checked against measurements."], "members": [{"member": "e⁻ + ZrCl2 → ZrCl + Cl⁻", "note": "The doublet of ZrCl lies too close to its quartet to be sure of its spin.", "ωB97M-V": 1.77, "PBE0-D3(BJ)": 1.74, "r²SCAN-D4": 1.72, "B2GP-PLYP-D3(BJ)": 1.94, "CCSD(T)": 1.92}, {"member": "e⁻ + ZrCl2Br → ZrClBr + Cl⁻", "ωB97M-V": 1.67, "PBE0-D3(BJ)": 1.68, "r²SCAN-D4": 1.71, "B2GP-PLYP-D3(BJ)": 1.77, "CCSD(T)": 1.74}, {"member": "e⁻ + ZrCl2Br2 → ZrClBr2 + Cl⁻", "ωB97M-V": 1.25, "PBE0-D3(BJ)": 1.33, "r²SCAN-D4": 1.36, "B2GP-PLYP-D3(BJ)": 1.43, "CCSD(T)": 1.35}], "agreement": {"margin": 0.05, "all methods": {"on_each_member's_sign": {"agree": 3, "disagree": 0}, "on_each_pair's_order": {"agree": 2, "disagree": 0, "too_close_to_tell": 1}}, "PBE0-D3(BJ) against ωB97M-V": {"on_each_member's_sign": {"agree": 3, "disagree": 0}, "on_each_pair's_order": {"agree": 3, "disagree": 0}, "mean_difference": 0.02, "mean_absolute_difference_as_percent_of_the_mean_size": 2.6, "mean_absolute_difference_in_changes_between_members_as_percent_of_their_mean_size": 21.2}, "r²SCAN-D4 against ωB97M-V": {"on_each_member's_sign": {"agree": 3, "disagree": 0}, "on_each_pair's_order": {"agree": 2, "disagree": 0, "too_close_to_tell": 1}, "mean_difference": 0.0333, "mean_absolute_difference_as_percent_of_the_mean_size": 4.3, "mean_absolute_difference_in_changes_between_members_as_percent_of_their_mean_size": 30.8}, "B2GP-PLYP-D3(BJ) against ωB97M-V": {"on_each_member's_sign": {"agree": 3, "disagree": 0}, "on_each_pair's_order": {"agree": 3, "disagree": 0}, "mean_difference": 0.15, "mean_absolute_difference_as_percent_of_the_mean_size": 9.6, "mean_absolute_difference_in_changes_between_members_as_percent_of_their_mean_size": 15.4}, "CCSD(T) against ωB97M-V": {"on_each_member's_sign": {"agree": 3, "disagree": 0}, "on_each_pair's_order": {"agree": 3, "disagree": 0}, "mean_difference": 0.107, "mean_absolute_difference_as_percent_of_the_mean_size": 6.8, "mean_absolute_difference_in_changes_between_members_as_percent_of_their_mean_size": 15.4}}}, {"quantity": "the threshold at 0 K of dissociative ionisation, in eV", "methods_and_checks": ["A threshold is the least energy that an electron has to bring for the parts at rest, with no barrier or resonance calculated, and a negative one means that the step gives out energy. Single points in PySCF, in a triple-zeta basis with diffuse functions (quadruple zeta for CCSD(T)), on ωB97X-D3(BJ) structures, with a shared spin–orbit shift and, unless the value is vertical, zero-point energy. A member may never have been made. Each ion has the lowest form that any start reached. Other isomers weren't searched for, and may lie lower. The check that follows covers only the members that are marked as within it. On 16 measured thresholds of dissociative ionisation (of halomethanes, three hydrides and three carbonyls), ωB97M-V is off by a mean of 0.25 eV (2.1%), which passes the limit of 3% that was set beforehand, as do its trends."], "members": [{"member": "e⁻ + ZrCl2 → ZrCl⁺ + Cl + 2 e⁻", "ωB97M-V": 11.88, "PBE0-D3(BJ)": 11.89, "r²SCAN-D4": 11.95, "B2GP-PLYP-D3(BJ)": 11.9, "CCSD(T)": 11.92}, {"member": "e⁻ + ZrCl2Br → ZrClBr⁺ + Cl + 2 e⁻", "ωB97M-V": 12.43, "PBE0-D3(BJ)": 12.37, "r²SCAN-D4": 12.42, "B2GP-PLYP-D3(BJ)": 12.45, "CCSD(T)": 12.48}, {"member": "e⁻ + ZrCl2Br2 → ZrClBr2⁺ + Cl + 2 e⁻", "ωB97M-V": 12.63, "PBE0-D3(BJ)": 12.54, "r²SCAN-D4": 12.58, "B2GP-PLYP-D3(BJ)": 12.61, "CCSD(T)": 12.63}], "agreement": {"margin": 0.05, "all methods": {"on_each_member's_sign": {"agree": 3, "disagree": 0}, "on_each_pair's_order": {"agree": 3, "disagree": 0}}, "PBE0-D3(BJ) against ωB97M-V": {"on_each_member's_sign": {"agree": 3, "disagree": 0}, "on_each_pair's_order": {"agree": 3, "disagree": 0}, "mean_difference": -0.0467, "mean_absolute_difference_as_percent_of_the_mean_size": 0.4, "mean_absolute_difference_in_changes_between_members_as_percent_of_their_mean_size": 13.3}, "r²SCAN-D4 against ωB97M-V": {"on_each_member's_sign": {"agree": 3, "disagree": 0}, "on_each_pair's_order": {"agree": 3, "disagree": 0}, "mean_difference": 0.00333, "mean_absolute_difference_as_percent_of_the_mean_size": 0.4, "mean_absolute_difference_in_changes_between_members_as_percent_of_their_mean_size": 16.0}, "B2GP-PLYP-D3(BJ) against ωB97M-V": {"on_each_member's_sign": {"agree": 3, "disagree": 0}, "on_each_pair's_order": {"agree": 3, "disagree": 0}, "mean_difference": 0.00667, "mean_absolute_difference_as_percent_of_the_mean_size": 0.2, "mean_absolute_difference_in_changes_between_members_as_percent_of_their_mean_size": 5.3}, "CCSD(T) against ωB97M-V": {"on_each_member's_sign": {"agree": 3, "disagree": 0}, "on_each_pair's_order": {"agree": 3, "disagree": 0}, "mean_difference": 0.03, "mean_absolute_difference_as_percent_of_the_mean_size": 0.2, "mean_absolute_difference_in_changes_between_members_as_percent_of_their_mean_size": 6.7}}}, {"quantity": "the threshold at 0 K of dissociative attachment, with the electron on what remains, in eV", "methods_and_checks": ["A threshold is the least energy that an electron has to bring for the parts at rest, with no barrier or resonance calculated, and a negative one means that the step gives out energy. Single points in PySCF, in a triple-zeta basis with diffuse functions (quadruple zeta for CCSD(T)), on ωB97X-D3(BJ) structures, with a shared spin–orbit shift and, unless the value is vertical, zero-point energy. A member may never have been made. Each ion has the lowest form that any start reached. Other isomers weren't searched for, and may lie lower. Thresholds of attachment aren't checked against measurements."], "members": [{"member": "e⁻ + ZrCl2 → ZrCl⁻ + Cl", "note": "In the reference determinant of B2GP-PLYP-D3(BJ), ZrCl⁻ is a mixture of spins (⟨S²⟩ is 2.22, against 2.00 for a pure triplet), which makes B2GP-PLYP-D3(BJ) less sure.", "ωB97M-V": 4.23, "PBE0-D3(BJ)": 4.32, "r²SCAN-D4": 4.39, "B2GP-PLYP-D3(BJ)": 4.37, "CCSD(T)": 4.15}, {"member": "e⁻ + ZrCl2Br → ZrClBr⁻ + Cl", "note": "The methods disagree on the spin of ZrClBr⁻: the quartet is lower in PBE0-D3(BJ), by up to 0.02 eV. The relaxed ZrClBr⁻ is taken as the doublet in every method.", "ωB97M-V": 3.66, "PBE0-D3(BJ)": 3.9, "r²SCAN-D4": 3.91, "B2GP-PLYP-D3(BJ)": 3.77, "CCSD(T)": 3.64}, {"member": "e⁻ + ZrCl2Br2 → ZrClBr2⁻ + Cl", "note": "The singlet of ZrClBr2⁻ lies too close to its triplet to be sure of its spin.", "ωB97M-V": 3.34, "PBE0-D3(BJ)": 3.38, "r²SCAN-D4": 3.5, "B2GP-PLYP-D3(BJ)": 3.56, "CCSD(T)": 3.44}], "agreement": {"margin": 0.05, "all methods": {"on_each_member's_sign": {"agree": 3, "disagree": 0}, "on_each_pair's_order": {"agree": 3, "disagree": 0}}, "PBE0-D3(BJ) against ωB97M-V": {"on_each_member's_sign": {"agree": 3, "disagree": 0}, "on_each_pair's_order": {"agree": 3, "disagree": 0}, "mean_difference": 0.123, "mean_absolute_difference_as_percent_of_the_mean_size": 3.3, "mean_absolute_difference_in_changes_between_members_as_percent_of_their_mean_size": 22.5}, "r²SCAN-D4 against ωB97M-V": {"on_each_member's_sign": {"agree": 3, "disagree": 0}, "on_each_pair's_order": {"agree": 3, "disagree": 0}, "mean_difference": 0.19, "mean_absolute_difference_as_percent_of_the_mean_size": 5.1, "mean_absolute_difference_in_changes_between_members_as_percent_of_their_mean_size": 10.1}, "B2GP-PLYP-D3(BJ) against ωB97M-V": {"on_each_member's_sign": {"agree": 3, "disagree": 0}, "on_each_pair's_order": {"agree": 3, "disagree": 0}, "mean_difference": 0.157, "mean_absolute_difference_as_percent_of_the_mean_size": 4.2, "mean_absolute_difference_in_changes_between_members_as_percent_of_their_mean_size": 12.4}, "CCSD(T) against ωB97M-V": {"on_each_member's_sign": {"agree": 3, "disagree": 0}, "on_each_pair's_order": {"agree": 3, "disagree": 0}, "mean_difference": 0.0, "mean_absolute_difference_as_percent_of_the_mean_size": 1.8, "mean_absolute_difference_in_changes_between_members_as_percent_of_their_mean_size": 20.2}}}]}